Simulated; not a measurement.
{"formula": "In5As3Se3", "space_group": "Pmm2", "property": "a calculation that gave no result", "of": {"calculation": "a switching path"}, "method": {"name": "a switching path, for the crystal as relaxed in r²SCAN+rVV10", "program": "The DFT code for the ground state"}, "caution": "The crystal's structure or ground state is in some doubt; see the notes after the results.", "structure": {"cell": {"a": 4.221, "b": 12.622, "c": 5.993}, "sites": [["In", "1a", 0, 0, 0], ["In", "2g", 0, 0.3454, 0.0093], ["In", "2h", 0.5, 0.1721, 0.5038], ["As", "1c", 0.5, 0, 0.2573], ["As", "2g", 0, 0.1735, 0.7608], ["Se", "1b", 0, 0.5, 0.7416], ["Se", "2h", 0.5, 0.351, 0.2812]], "relaxed_in": "r²SCAN+rVV10", "starting_structure": "a calculated one, made by putting other elements into a structure from the Materials Project or the Crystallography Open Database and relaxing it with the learned potential PET-OMat"}, "ground_state": {"method": "r²SCAN+rVV10", "program": "dft", "energy_above_hull_meV_per_atom": 15, "magnetic_order": "none"}, "notes_on_the_results": {"notes": ["The polarisation would be the change from a reference, a non-polar structure halfway to the reversed crystal, and each one that DFT was given couldn't be relaxed, or changed too far as it relaxed. The search found only far references, which take a large shear, or a shift of over 1.2 Å for some atom or 0.56 Å as a root mean square. A real crystal may well not switch by so long a route. Of three far references that were found, DFT was given only the one that a learned potential, PET-OMat, chose after relaxing each itself. No value here is the potential's.", "The remaining notes are on the crystal's structure and ground state.", "In r²SCAN+rVV10, a gap as narrow as this crystal's is often half the real one, or less."]}, "run_times": {"this_calculation": ["The learned potential PET-OMat, screening of polarisation-switching paths (11 atoms, 3 paths): 15 s on 4 vCPUs (Intel Xeon).", "r²SCAN+rVV10 relaxation, 2 runs (11 atoms): 34 s (160 k-points, 6 steps) and 66 s (70 k-points, 21 steps) on 16 vCPUs (AMD EPYC).", "r²SCAN+rVV10 single point (11 atoms, 392 k-points): 30 s on 16 vCPUs (AMD EPYC).", "Together these used 36 vCPU-minutes."]}}